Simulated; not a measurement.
{"formula": "KBiCrCl6", "space_group": "C2/c", "property": "effective masses", "method": {"name": "r²SCAN+U+rVV10 without spin–orbit coupling or phonons, as the bare bands' conductivity masses, averaged over each edge's carriers at 300 K", "program": "The DFT code and BoltzTraP2 26.3.1"}, "notes": ["A carrier's mass is the harmonic mean over directions.", "The distance to the next band is the least at one k-point, among the states within 0.1 eV of the edge.", "A density-of-states mass is that of one band with both spins which would hold as many carriers.", "Spin–orbit coupling on its heavy atoms can change the masses markedly.", "The moments are held in their order, which a real crystal may have lost at 300 K. Another order, even of nearly the same energy, can halve or double a heavy mass.", "Values are capped at 50 mₑ. A heavier mass is only rough, and the interpolation's noise can make it far too light.", "These masses can depend strongly on the U, and with the same U two codes differed by a quarter in one of our tests. Real carriers in such a crystal may hop as small polarons, which are left out.", "Coordinates of k are in the reciprocal axes of the conventional cell.", "The remaining notes are on the crystal's structure and ground state.", "In our tests on five chlorides and bromides, the gap in r²SCAN with a U was up to 1.5 eV too narrow.", "With spin–orbit coupling a gap in r²SCAN+U+rVV10 is usually too narrow, so it needn't be nearer the real one than the gap without.", "r²SCAN+U+rVV10 can choose the wrong magnetic order, or give one to a crystal that really has none.", "With a U, an order of the d orbitals can distort a crystal far more than it really does."], "caution": "Some of these results are doubtful; see the notes after them.", "values": {"electron_mass_mₑ": 7.2, "electron_masses_by_direction_mₑ": {"at 18° from the normal to the bc plane": 5.0, "along b": 6.1, "at 18° from c": 19}, "electron_density_of_states_mass_mₑ": 4.9, "effective_density_of_conduction_states_at_300_K_per_cm3": 2.7e+20, "conduction_bottom_at": "zone-boundary point k = (0, 1, 0)", "distance_to_the_next_conduction_band_of_its_spin_eV": 0.0, "distance_to_the_conduction_bottom_of_the_other_spin_eV": 0.92, "hole_mass_mₑ": 24, "hole_masses_by_direction_mₑ": {"at 3° from a": 9.3, "along b": "over 50", "at 3° from the normal to the ab plane": "over 50"}, "hole_density_of_states_mass_mₑ": 8.6, "effective_density_of_valence_states_at_300_K_per_cm3": 6.4e+20, "valence_top_at": "Γ", "distance_to_the_next_valence_band_of_its_spin_eV": 0.0, "distance_to_the_valence_top_of_the_other_spin_eV": 1.96}, "structure": {"cell": {"a": 6.935, "b": 11.648, "c": 13.089, "beta": 92.31}, "sites": [["K", "4a", 0, 0, 0], ["Bi", "4e", 0, 0.3344, 0.25], ["Cr", "4e", 0, 0.671, 0.25], ["Cl", "8f", 0.1272, 0.4751, 0.8643], ["Cl", "8f", 0.1662, 0.184, 0.8549], ["Cl", "8f", 0.1829, 0.1874, 0.3713]], "relaxed_in": "r²SCAN+U+rVV10 (U = 1 eV on Cr)", "starting_structure": "a calculated one from the Alexandria database"}, "ground_state": {"method": "r²SCAN+U+rVV10", "program": "dft", "energy_above_hull_meV_per_atom": 46, "magnetic_order": "ferromagnetic", "kind_of_order_is_decided_in_this_method": false}, "notes_on_the_results": {"notes": ["Holes, whose edge lies at Γ: 9.32 mₑ at 3° from a, 100 along b and 180 at 3° from the normal to the ab plane, with a harmonic mean of 24.4. Their density-of-states mass, that of one band with both spins which would hold as many carriers as all their valleys do, is 8.63 mₑ. At the edge's own wavevector, the next band of its spin lies 0.03 eV lower. Among the states within 0.1 eV of the edge, that vertical distance falls to zero. The other spin's edge lies about 1.96 eV lower.", "HSE06 puts the conduction bottom near k = (0, 0.67, 0), so the electrons' masses may differ from these.", "The gap of these bands, 1.55 eV, is well under HSE06's, 3.14, but HSE06 can overstate the gaps of such compounds, so either may be the nearer.", "The remaining notes are on the crystal's structure and ground state.", "The crystal's relaxation began in space group P-31c with 18 atoms in the primitive cell, and didn't keep that symmetry.", "The magnetic order is undecided, since the lowest states are too close to rank with confidence.", "The gap depends on the order: in r²SCAN+U+rVV10 and on the same k-points, another state, with opposed spins and no net moment, has a gap that is 0.09 eV wider."], "on_the_method": {"known_error": "We have no test on magnets or on bands as narrow as its electrons' and holes', whose masses depend strongly on the functional and the U, and whose real carriers often hop as small polarons."}}, "run_times": {"this_property": ["r²SCAN+U+rVV10 single point with band energies, 6 runs (18 atoms, 108 k-points, spin-polarised): from 13 s (bands at 12 k-points) to 53 s (bands at 320 k-points) on 16 vCPUs (AMD EPYC), summing to 3.0 min.", "BoltzTraP2, band interpolation and Boltzmann transport (18 atoms, 4 bands, 179 irreducible k-points): 3 s on 4 vCPUs (Intel Xeon).", "Together these used 48 vCPU-minutes."]}}